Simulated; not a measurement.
{"property": "adsorption energy", "adsorbate": "CH4", "adsorbate_name": "methane", "adsorbate_formula": "CH4", "surface": "bare Cu₂O(111)", "series": ["Adsorption of the hydrides of C, N, O and F on bare Cu₂O(111), changing the element", "Adsorption of the fluoromethanes on bare Cu₂O(111), changing the number of F", "Adsorption of compounds of C on bare Cu₂O(111), changing the ligands", "Adsorption of CH4 on bare oxides, changing the oxide"], "definition": "The energy of the slab with one adsorbate, less those of the relaxed clean slab and the free adsorbate, so that a negative one means binding. It has no zero-point, thermal or spin–orbit term.", "method": "Plane-wave PAW DFT, with a dipole correction and Gaussian smearing of 0.01 eV, extrapolated to none. r²SCAN+rVV10 relaxed the slabs at a cutoff of 570 eV with the Γ point. rev-vdW-DF2, RPBE-D3, HSE06-D3 and ωB97M-V are self-consistent single points on those structures, at 510 eV (570 for ωB97M-V). D3 is the dftd3 library's, with zero damping for RPBE and Becke–Johnson damping for HSE06. The free adsorbate is in a box, at Γ. The DFT code's cutoffs are the middle of a smooth edge, and its single points have its search for lower electronic states. The slab's runs have no spin, and that with the adsorbate was tested for a magnetic state.", "slab": "The slab was cut from the bulk crystal, with 4 trilayers, of which the lowest 2 are held. Its back is bare and relaxed. Its cell has 32 O and 64 Cu, and one adsorbate on one side, which is 0.81 per nm².", "search": "The learned potential PET-MAD with D3 proposed poses from 80 starts and 48 further moves. DFT took a few steps in 10 trials, and went on to relax 4. The search was for the whole molecule, and didn't look for its reactions, whose products may lie much lower. Starts were put in contact, so a barrier may lie between the gas and a structure here.", "known_errors": "Against 25 measured energies of small molecules on bare MgO, TiO₂ and ZnO, r²SCAN+rVV10 passed our check. It missed them by 0.12 eV on average (20% of their mean), always binding too strongly, and changes between like cases by 0.08 eV (23%). The other methods' errors in the energies were 9% in rev-vdW-DF2, 17% in RPBE-D3, 24% in HSE06-D3 and 19% in ωB97M-V. In 76 adsorptions of molecules on silicon and, less often, its oxide and nitride, mostly weak ones, the mean differences from our values corrected to CCSD(T) were 8% (0.05 eV) for r²SCAN+rVV10, 10% for rev-vdW-DF2, 12% for ωB97M-V, 15% for RPBE-D3 and 17% for HSE06-D3. In 70 random cases, two searches that were at least as thorough as this one differed by over 0.05 eV in five (by up to 1.2 eV, or about 50%), and in a sixth only one of them found a minimum with the molecule whole. So a lower structure is missed in a few per cent or more. In 25 cases, 1.3 to 2 times the area moved the energy by 0.02 eV on average (1%), and 0.19 at most. In 27 cases on nine crystalline faces, a slab half as thick again moved it by 0.01 eV on average (1%) and 0.08 at most, but on rutile TiO₂(110) the thickness moved it by up to 0.3 eV (12%).", "notes": ["This is the stoichiometric face, whose singly bonded Cu have sunk sideways, 1.6 Å from their sites, and move easily. A face without them may be more stable, and wasn't tried.", "The energies here count from a higher, metastable form."], "doubts": ["Some of these results are doubtful; see the notes after them."], "adsorption_energy_eV": {"r²SCAN+rVV10": -0.33, "rev-vdW-DF2": -0.24, "RPBE-D3": -0.27, "HSE06-D3": -0.39, "ωB97M-V": -0.43}, "agreement": "The 5 functionals agree on the sign. They span 0.19 eV, or 58% of r²SCAN+rVV10's value.", "in_r²SCAN+rVV10": {"geometry": {"about": "A bond here is a distance within 0.4 Å of the sum of two covalent radii, or 0.3 Å with H.", "binding": "Its C is bonded to 1 Cu of the surface; 1 of its H is bonded to 1 Cu of the surface.", "bonds_to_the_surface": {"adsorbate C (which had bonds to 4 H) to surface Cu (which had bonds to 1 O)": {"ang": [2.26], "bond_index_ICOBI": [0.1]}, "adsorbate H (which had bonds to 1 C) to surface Cu (which had bonds to 1 O)": {"ang": [1.87], "bond_index_ICOBI": [0.06]}}, "height_of_its_lowest_C_over_the_outermost_O_ang": 1.69, "its_most_changed_bonds_free_and_adsorbed_ang": {"C–H": [[1.088, 1.114], [1.087, 1.107], [1.088, 1.087], [1.087, 1.087]]}, "largest_move_in_the_slab_but_for_H_ang": {"Cu": 1.14}, "shortest_distance_to_its_periodic_images_ang": 10.13}, "parts_of_the_energy_eV": {"straining_the_slab": 0.23, "straining_the_adsorbate": 0.06, "joining_the_two_in_those_shapes": -0.62}, "rVV10's_term_within_the_whole_eV": -0.14, "bader_charges_e": {"net_on_the_adsorbate's_atoms": 0.04, "at_its_closest_bonds_before_and_after": {"adsorbate C (which had bonds to 4 H)": [0.02, -0.09], "adsorbate H (which had bonds to 1 C)": [-0.01, 0.0], "surface Cu (which had bonds to 1 O)": [0.32, 0.51]}}, "dipole_of_the_free_adsorbate_debye": 0.0, "shift_of_the_vacuum_level_on_adsorption_eV": -0.55, "vibrations": {"about": "Harmonic and unscaled. The slab is fixed but for atoms bonded to the adsorbate (unless 6.5 or more times as heavy as their partner), so some modes are partly the slab's. The zero-point change is with all of it fixed. The adsorbed list has only modes with over 12% of their kinetic energy on the adsorbate. Modes against the surface are rough, and those under 100 cm⁻¹ aren't listed.", "free_per_cm": [3151, 3149, 3149, 3031, 1561, 1561, 1326, 1325, 1325], "adsorbed_per_cm": [3173, 3097, 2909, 2800, 1564, 1490, 1358, 1324, 1187, 317, 255, 220, 178], "change_of_zero_point_energy_on_adsorption_eV": 0.02}, "structure": {"about": "In Å, from the slab's nearest atom, with z along the outward normal.", "cell_ang": [[11.965, 0.0, 0.0], [-5.982, 10.362, 0.0], [0.0, 0.0, 26.0]], "adsorbate": ["C -0.37 -0.15 2.23", "H -1.21 -0.33 1.53", "H 0.63 -0.02 1.76", "H -0.28 -1.04 2.86", "H -0.59 0.75 2.80"], "nearest_atoms_of_the_slab": ["Cu 0.00 0.00 0.00", "Cu 2.69 0.07 -0.16", "Cu -2.04 -2.42 -0.21", "O 2.81 -1.61 0.49", "Cu 1.26 -2.26 -0.19", "Cu -3.74 -0.25 -0.15", "O -3.61 -1.92 0.54", "Cu 1.00 2.52 0.05", "O -0.56 3.10 0.76", "Cu -2.04 2.37 0.03", "O -0.46 0.43 -1.78", "O -0.35 -3.08 -0.49", "O 2.62 1.88 -0.49", "O -3.59 1.56 -0.51"]}}, "orbital_levels_from_the_vacuum_eV": {"about": "A thin slab's edges differ from a thick crystal's, and may be those of either face. An empty level within 1.2 eV of the vacuum is left out.", "r²SCAN+rVV10": {"clean_slab_over_the_whole_zone": {"highest_filled": -5.16, "lowest_empty": -4.29}, "free_adsorbate": {"highest_filled": -9.78}, "with_the_adsorbate_on_the_mesh": {"highest_filled": -4.64, "lowest_empty": -3.75, "shares_of_those_on_the_adsorbate": [0.0, 0.0]}}, "HSE06": {"clean_slab_over_the_whole_zone": {"highest_filled": -5.8, "lowest_empty": -3.76}, "free_adsorbate": {"highest_filled": -10.58}, "with_the_adsorbate_on_the_mesh": {"highest_filled": -5.26, "lowest_empty": -3.22, "shares_of_those_on_the_adsorbate": [0.0, 0.0]}}}, "notes_on_the_results": {"doubts": ["An atom of the slab more than 5 Å from the adsorbate moved by 0.6 Å, so the value may depend on the size of the cell."]}, "runs_below": "They are those on the slab with its adsorbate, and any that ran out of memory. The references' had like inputs, and are left out with their warnings. The first steps were stopped after six on purpose, which the DFT code can call a failure.", "run_times": ["search for poses with the learned potential PET-MAD-S 1.6.0 and D3 (101 atoms): 689 s on 16 vCPUs (Intel Xeon).", "r²SCAN+rVV10 first steps from several poses in the DFT code, 3 runs (101 atoms): 191 to 395 s each on 8 vCPUs (AMD EPYC).", "r²SCAN+rVV10 relaxation, 4 runs (101 atoms): 126 to 345 s each on 8 vCPUs (AMD EPYC).", "r²SCAN+rVV10 forces at displaced structures, for vibrations, in the DFT code (101 atoms): 1,014 s on 8 vCPUs (AMD EPYC).", "r²SCAN+rVV10 single point (101 atoms): 281 s on 8 vCPUs (AMD EPYC).", "rev-vdW-DF2 and RPBE single points (101 atoms): 51 s on 8 vCPUs (AMD EPYC).", "HSE06 single point (101 atoms): 15 s on one H200.", "ωB97M-V single point (101 atoms): 27 s on one H200."]}